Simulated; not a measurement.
{"formula": "HfTeSe", "space_group": "P3m1", "property": "optical response and colour of a metal", "method": {"name": "r²SCAN+rVV10", "program": "dft", "known_error": "In our tests on 21 metals, its reflectance near 633 nm missed the measured one by 4 percentage points in the median, but by 19 to 28 in copper, TiN and AuAl₂, and in an earlier test by 38 in VN."}, "notes": ["The spectrum is that of independent particles, without local fields or spin–orbit coupling. The free electrons' damping isn't calculated, but taken as 0.1 eV. The transitions between bands are smeared by 0.1 eV, and their lifetimes, which would smooth peaks and dips, are left out.", "A reflectance is a flat surface's at normal incidence, and the colour is that of its mirror reflection in daylight. They and ε are means over polarisations. The film is free-standing and has that mean ε, and the sunlight is AM1.5G. The sphere is far smaller than the wavelength, and a value for a range is a mean over photon energy. The dip is the lowest clear local minimum from 390 to 750 nm, and its place is only rough.", "Local fields would change ε most for light polarised perpendicular to its layers."], "caution": "Some of these results are doubtful; see the notes after them.", "values": {"unscreened_plasma_energy_of_free_electrons_eV": null, "polarisation_of_plasmon_and_onset": "none, as they are those of the mean ε", "lowest_plasmon_eV": null, "interband_onset_eV": 0.93, "reflectance_percent": {"450 nm": 25, "550 nm": 48, "633 nm": 55, "650 nm": 54}, "permittivity_at_633_nm": {"ε1": -3.3, "ε2": 20}, "dip_in_reflectance": {"wavelength_nm": 410, "reflectance_percent": 20}, "interband_ε2": {"0.5 eV": 0.0, "0.75 eV": 0.01, "1 eV": 2.8, "1.25 eV": 7.2, "1.5 eV": 15, "2 eV": 17, "3 eV": 3.8, "5 eV": 8.7}, "plasmonic_quality_−ε1/ε2_at_633_nm": 0.16, "colour_CIELAB": {"L*": 75, "a*": -1, "b*": 27, "C*": 27}, "sunlight_absorbed_by_an_opaque_piece_percent": 58, "daylight_through_a_10_nm_film_percent": 43, "width_of_hyperbolic_range_eV": 0.0, "absorption_of_a_small_sphere_in_water_um2_per_um3": {"400 to 700 nm": 19, "700 to 1350 nm": 1.5}, "mean_interband_ε2_from_800_to_2500_nm": 4.7}, "structure": {"cell": {"a": 3.865, "c": 6.508}, "sites": [["Hf", "1a", 0, 0, 0], ["Te", "1b", "1/3", "2/3", 0.2807], ["Se", "1c", "2/3", "1/3", 0.775]], "relaxed_in": "r²SCAN+rVV10", "starting_structure": "a calculated one from the Materials Project"}, "ground_state": {"method": "r²SCAN+rVV10", "program": "dft", "energy_above_hull_meV_per_atom": 8, "magnetic_order": "none"}, "notes_on_the_results": {"notes": ["In this method it is a semimetal, whose few free carriers depend on how the Fermi level is smeared. Their plasma energy comes out about 0.2 eV (0.3 across c and 0.1 along c), which is too rough to count as a value, and the plasmon gets none either.", "Up to 8 eV, the mean ε₂ of the transitions between bands has local peaks of 27 at 1.8 eV, 10 at 5.8 eV and 7.8 at 7.3 eV. It first reaches 1 at 0.93 eV.", "At 633 nm, by axis, ε is −10 + 27i across c and 10 + 7.1i along c. Depending on the polarisation, it reflects 66% across c and 33% along c, a contrast of 32 points by the unrounded values.", "Between 0.5 and 5 eV, a small sphere of it in water absorbs with its most prominent peak at 2.55 eV, where its cross-section for each volume is 33 μm² per μm³ and ε is −1.4 + 5.3i for the polarisation that absorbs most. The sphere's plasmon needs ε₁ near −3.5 and a small ε₂.", "From 1.86 eV to 2.67 eV, ε₁ is negative for one polarisation and positive for another, and that is the widest of several such stretches. But to count as hyperbolic it has to be larger in size than ε₂ in both, and no such range is 0.05 eV wide. Within that stretch it comes nearest at 2.16 eV, where ε is −7.6 + 12i across c and 8.8 + 6.6i along c.", "The remaining notes are on the crystal's structure and ground state.", "The ground state's bands, in r²SCAN+rVV10, touch or overlap only slightly, and that functional can close a real gap.", "Spin–orbit coupling takes the ground state's density of states at the Fermi level from 0.03 to 0.10 per eV per atom."]}, "run_times": {"this_property": ["r²SCAN+rVV10 single point with independent-particle optics (3 atoms, 847 k-points, 58 bands, k·p interpolation between the k-points): 29 s on 4 vCPUs (AMD EPYC)."]}}